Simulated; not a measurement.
{"formula": "SrCaMn2O6", "space_group": "Pmc2_1", "property": "surface energy and band edges", "of": {"face": "(1 0 0)", "terminations": ["CaO, with O at 1.62 Å beneath it as cut", "O, with Mn at 0.22 Å beneath it as cut"]}, "method": {"name": "r²SCAN+U (U = 1.7 eV on Mn) on a slab", "program": "dft"}, "notes": ["The cut breaks 28.2 Ca–O (2.41 to 2.95 Å) and 7.1 Mn–O (1.87 Å) bonds per nm², for the two new faces together.", "The slab's two sides differ, so its energy and stress are their means, and any pair of numbers is in the order of the terminations.", "With a U, the d or f electrons at a face may have several states, and no other was sought.", "The slab is bare and stoichiometric. A learned potential (PET-OMat) chose its cut and starting positions, from which r²SCAN+U relaxed it, with its middle held.", "The remaining notes are on the crystal's structure and ground state.", "In our tests on oxides, the gap in r²SCAN with a U missed measured ones by 0.5 eV on average, and was about as often too wide as too narrow.", "r²SCAN+U can choose the wrong magnetic order, or give one to a crystal that really has none."], "caution": "Some of these results are doubtful; see the notes after them.", "values": {"mean_surface_energy_J_per_m2": null, "ionisation_energy_eV": null, "electron_affinity_eV": null}, "structure": {"cell": {"a": 7.527, "b": 5.333, "c": 5.313}, "sites": [["Sr", "2a", 0, 0.2468, 0], ["Ca", "2b", 0.5, 0.2517, 0.0373], ["Mn", "4c", 0.2546, 0.2489, 0.5149], ["O", "2a", 0, 0.2899, 0.5135], ["O", "2b", 0.5, 0.1909, 0.5048], ["O", "4c", 0.2327, 0.0239, 0.2395], ["O", "4c", 0.2841, 0.4753, 0.7881]], "relaxed_in": "r²SCAN+U (U = 1.7 eV on Mn)", "starting_structure": "a calculated one from the Materials Project", "slab": {"atoms": 60, "thickness_A": 22.6, "surface_cell": {"a": 5.33, "b": 5.31, "gamma": 90.0}}}, "ground_state": {"method": "r²SCAN+U", "program": "dft", "energy_above_hull_meV_per_atom": 40, "magnetic_order": "antiferromagnetic"}, "notes_on_the_results": {"notes": ["The slab, or the cell that it's set against, may not have kept the crystal's state of spins and orbitals, since the slab has under a quarter of that cell's gap. So its figures are unreliable, and none is given as a value."], "on_the_method": {"known_error": "None applies, since it gives no value."}}, "run_times": {"this_property": ["The learned potential PET-OMat, first guess at the structure, which DFT may not use (20 atoms): 9 s on 4 vCPUs (Intel Xeon).", "The learned potential PET-OMat, screening and relaxations of candidate slabs, 4 runs: from 81 s (at most 96 atoms, 1 face) to 5.8 min (at most 96 atoms, 10 faces) on 16 vCPUs, summing to 13 min.", "r²SCAN+U relaxation in a fixed cell, 11 runs (spin-polarised, cell with vacuum): from 98 s (40 atoms, 12 k-points, 8 steps) to 7.0 min (60 atoms, 49 k-points, 6 steps) on 16 vCPUs (Intel Xeon), summing to 38 min.", "r²SCAN+U single point, 23 runs (spin-polarised): from 24 s (20 atoms, 4×4×4 k-mesh) to 21 min (60 atoms, 121 k-points, cell with vacuum) on 16 vCPUs (Intel Xeon), summing to 83 min.", "r²SCAN+U single point (20 atoms, 60 k-points, spin-polarised): 74 s on 4 vCPUs (Intel Xeon).", "r²SCAN+U single point with band energies, 5 runs (spin-polarised, cell with vacuum): from 3.0 min (60 atoms, 12 k-points, bands at 22 k-points) to 24 min (60 atoms, 121 k-points, bands at 38 k-points) on 16 vCPUs (Intel Xeon), summing to 49 min.", "r²SCAN+U single point with band energies (20 atoms, 32 k-points, bands at 1 k-point, spin-polarised): 41 s on 4 vCPUs (Intel Xeon).", "HSE06 single point with band energies (20 atoms, 32 k-points, bands at 2 k-points, spin-polarised): 68 s on 16 vCPUs (AMD EPYC).", "HSE06 single point, 5 runs (spin-polarised, cell with vacuum): from 3.4 min (40 atoms, 6 k-points) to 11 min (40 atoms, 16 k-points) on 16 vCPUs (Intel Xeon), summing to 34 min.", "Together these used 59 vCPU-hours.", "These runs were for 5 cuts of its faces together."]}}